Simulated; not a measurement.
{"formula": "CaAg(SeO3)2", "space_group": "C2/c", "property": "relaxed structure and formation energy", "method": {"name": "r²SCAN", "program": "dft", "known_error": "On oxides and halides in our tests, it missed measured formation enthalpies by 0.07 eV per atom and volumes by 1% on average. Its competing phases and elements may have used any of our builds. Put on one zero, their energies agreed within 0.13 meV per atom in nine of ten, but about one magnetic run in fifty ended in another state."}, "notes": ["A learned potential took the relaxation's first steps, and DFT finished it. No distortion of lower symmetry was looked for, except any that an order of spins or orbitals brings, so the crystal may be unstable against one.", "The hull is built from a list of measured and predicted phases of these elements, in the same method. Most of those were relaxed by a learned potential and then loosely by DFT, which in a few left the potential's cell as it was.", "In our tests the cohesive energies of 22 transition metals missed by 0.4 eV per atom on average, and a compound carries its elements' errors in proportion.", "A label such as O1 counts that element's sites, in the structure's order.", "The formation energy is relative to fcc Ag, fcc Ca, trigonal Se and O₂ molecules.", "Our list of phases has no other structure of this formula, so none was compared.", "Its gap is called direct or indirect in the zone of the magnetic cell, which is twice as large as the crystal's primitive cell and folds its bands.", "r²SCAN can choose the wrong magnetic order, or give one to a crystal that really has none."], "caution": "Some of these results are doubtful; see the notes after them.", "structure": {"cell": {"a": 8.685, "b": 10.568, "c": 7.813, "beta": 123.03}, "sites": [["Ag", "4e", 0, 0.1061, 0.25], ["Ca", "4e", 0, 0.7414, 0.25], ["Se", "8f", 0.1954, 0.434, 0.2415], ["O", "8f", 0.0933, 0.121, 0.5649], ["O", "8f", 0.2036, 0.3611, 0.0553], ["O", "8f", 0.2282, 0.4115, 0.7028]], "relaxed_in": "r²SCAN", "before_relaxation": {"source": "a calculated one from the Alexandria database", "space_group": "C2/c", "cell": {"a": 8.822, "b": 11.071, "c": 7.884, "beta": 122.96}, "sites": [["Ag", "4e", 0, 0.1007, 0.25], ["Ca", "4e", 0, 0.7434, 0.25], ["Se", "8f", 0.1947, 0.4308, 0.2401], ["O", "8f", 0.0927, 0.1219, 0.566], ["O", "8f", 0.2, 0.3536, 0.0556], ["O", "8f", 0.2264, 0.4206, 0.6956]]}}, "values": {"formation_energy_eV_per_atom": -1.275, "energy_above_hull_meV_per_atom": 66, "cohesive_energy_eV_per_atom": 3.98, "band_gap_eV": 0.71, "gap_is_direct": false, "least_direct_gap_eV": 0.73, "density_g_per_cm3": 4.44, "volume_Å3_per_atom": 15.03, "magnetic_order": "antiferromagnetic", "kind_of_order_is_decided_in_this_method": true, "net_moment_μB_per_formula_unit": 0.0, "dimensions_of_bonding": 3, "is_polar": false, "nearest_neighbours_Å": {"Se–O": 1.68, "Ag–O": 2.14, "Ca–O": 2.32}, "neighbours": {"Ag": "4 O (2 at 2.14 and 2 at 2.19 Å) [AgO₄ square, angles 84 to 97°]", "Ca": "8 O at 2.32 to 2.73 Å", "Se": "3 O (1 at 1.68, 1 at 1.71 and 1 at 1.72 Å) [SeO₃ trigonal pyramid]", "O1": "1 Se at 1.72 Å, 1 Ag at 2.14 Å (Se–O–Ag 123°) and 1 Ca at 2.48 Å", "O2": "1 Se at 1.68 Å and 2 Ca at 2.32 and 2.50 Å", "O3": "1 Se at 1.71 Å, 1 Ag at 2.19 Å (Se–O–Ag 109°) and 1 Ca at 2.73 Å"}, "shortest_distances_of_other_pairs_Å": {"Ag–Ca": 3.85, "Ca–Ca": 3.96}, "lowest_mixture_of_other_formulas": [{"formula": "CaSe2O5", "space_group": "Pbca", "share_of_atoms": 0.4, "formation_energy_eV_per_atom": -1.571, "structure_is_from": "the Materials Project"}, {"formula": "Ag2SeO3", "space_group": "P2_1/c", "share_of_atoms": 0.3, "formation_energy_eV_per_atom": -0.561, "structure_is_from": "the Materials Project"}, {"formula": "CaSeO4", "space_group": "Cmce", "share_of_atoms": 0.3, "formation_energy_eV_per_atom": -1.815, "structure_is_from": "the Materials Project"}], "energy_above_that_mixture_meV_per_atom": 66}, "notes_on_the_results": {"notes": ["Through its 4 O, Ag shares corners with 4 Ca and 4 Se. Through its 8 O, Ca shares edges with 2 Ca and 2 Se, and corners with 4 Ag and 4 Se. Through its 3 O, Se shares an edge with 1 Ca, and corners with 2 Ag and 2 Ca.", "Without a U, the gap in r²SCAN of a compound with moments on an open d shell can be several times too narrow."]}, "run_times": {"relaxation_and_ground_state": ["The learned potential PET-MAD, first guess at the structure, which DFT may not use (20 atoms): 14 s on 4 vCPUs (AMD EPYC).", "r²SCAN single point, 2 runs (20 atoms): 17 s (75 k-points, light settings) and 20 s (36 k-points, spin-polarised) on 4 vCPUs (AMD EPYC).", "r²SCAN single point, 18 runs (spin-polarised): from 6 s (20 atoms, 72 k-points, light settings) to 46 s (40 atoms, 90 k-points) on 16 vCPUs (AMD EPYC), summing to 6.0 min.", "r²SCAN relaxation (20 atoms, 75 k-points, spin-polarised, 7 steps): 22 s on 16 vCPUs (AMD EPYC).", "r²SCAN single point with band energies, 2 runs (40 atoms, 90 k-points, spin-polarised): 85 s (bands at 31 k-points) and 1.9 min (bands at 102 k-points) on 16 vCPUs (AMD EPYC).", "Together these used 2.6 vCPU-hours."]}}